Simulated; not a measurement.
{"formula": "Zr6NbRh5", "space_group": "Immm", "property": "relaxed structure and formation energy", "method": {"name": "r²SCAN", "program": "dft", "known_error": "On alloys and other crystals with few anions or none in our tests, it missed measured formation enthalpies by 0.05 eV per atom and volumes by 1.5% on average. Its competing phases and elements may have used any of our builds. Put on one zero, their energies agreed within 0.13 meV per atom in nine of ten, but about one magnetic run in fifty ended in another state."}, "notes": ["A learned potential took the relaxation's first steps, and DFT finished it. No distortion of lower symmetry was looked for, except any that an order of spins or orbitals brings, so the crystal may be unstable against one.", "The hull is built from a list of measured and predicted phases of these elements, in the same method. Most of those were relaxed by a learned potential and then loosely by DFT, which in a few left the potential's cell as it was.", "In our tests the cohesive energies of 22 transition metals missed by 0.4 eV per atom on average, and a compound carries its elements' errors in proportion.", "The states at the Fermi level are averaged over about 0.1 eV.", "A label such as Zr1 counts that element's sites, in the structure's order.", "The formation energy is relative to ω-Zr (lower in r²SCAN than its usual form), bcc Nb and fcc Rh.", "Our list of phases has no other structure of this formula, so none was compared."], "structure": {"cell": {"a": 4.635, "b": 6.692, "c": 13.854}, "sites": [["Zr", "4g", 0, 0.2516, 0], ["Zr", "8l", 0, 0.2495, 0.3327], ["Nb", "2b", 0, 0.5, 0.5], ["Rh", "2c", 0.5, 0.5, 0], ["Rh", "4i", 0, 0, 0.168], ["Rh", "4j", 0.5, 0, 0.3313]], "relaxed_in": "r²SCAN", "before_relaxation": {"source": "a calculated one from the Alexandria database", "space_group": "Immm", "cell": {"a": 4.667, "b": 6.714, "c": 13.969}, "sites": [["Zr", "4g", 0, 0.2516, 0], ["Zr", "8l", 0, 0.2493, 0.3328], ["Nb", "2b", 0, 0.5, 0.5], ["Rh", "2c", 0.5, 0.5, 0], ["Rh", "4i", 0, 0, 0.1669], ["Rh", "4j", 0.5, 0, 0.3308]]}}, "values": {"formation_energy_eV_per_atom": -0.689, "energy_above_hull_meV_per_atom": 41, "cohesive_energy_eV_per_atom": 6.34, "band_gap_eV": 0.0, "states_at_fermi_level_per_eV_per_atom": 0.74, "unenhanced_sommerfeld_coefficient_mJ_per_K2_per_mol_of_atoms": 1.75, "density_g_per_cm3": 8.92, "volume_Å3_per_atom": 17.91, "magnetic_order": "none", "dimensions_of_bonding": 3, "is_polar": false, "nearest_neighbours_Å": {"Zr–Rh": 2.82, "Zr–Nb": 2.86}, "neighbours": {"Zr1": "6 Rh (2 at 2.85 and 4 at 2.87 Å), 2 Nb at 2.86 Å and 6 Zr (4 at 3.28, 1 at 3.33 and 1 at 3.37 Å)", "Zr2": "7 Rh (1 at 2.82, 1 at 2.83 and 5 at 2.86 Å), 1 Nb at 2.86 Å and 6 Zr at 3.26 to 3.35 Å", "Nb": "8 Zr at 2.86 Å and 6 Rh (4 at 3.28 and 2 at 3.35 Å)", "Rh1": "8 Zr (4 at 2.85 and 4 at 2.86 Å), 4 Rh at 3.29 Å and 2 Nb at 3.35 Å", "Rh2": "8 Zr (2 at 2.83, 4 at 2.86 and 2 at 2.87 Å), 4 Rh (2 at 3.24 and 2 at 3.35 Å) and 2 Nb at 3.28 Å", "Rh3": "8 Zr (2 at 2.82, 4 at 2.86 and 2 at 2.87 Å) and 6 Rh (2 at 3.24, 2 at 3.29 and 2 at 3.35 Å)"}, "lowest_mixture_of_other_formulas": [{"formula": "ZrRh", "space_group": "Pnma", "share_of_atoms": 0.688, "formation_energy_eV_per_atom": -0.871, "structure_is_from": "the Materials Project"}, {"formula": "Zr2Nb2Rh", "space_group": "I4/mmm", "share_of_atoms": 0.208, "formation_energy_eV_per_atom": -0.363, "structure_is_from": "Alexandria"}, {"formula": "Zr7Rh3", "space_group": "P6_3mc", "share_of_atoms": 0.104, "formation_energy_eV_per_atom": -0.532, "structure_is_from": "Alexandria"}], "energy_above_that_mixture_meV_per_atom": 41}, "notes_on_the_results": {"notes": ["No lower state came from starting with parallel or opposed spins."]}, "run_times": {"relaxation_and_ground_state": ["The learned potential PET-MAD, first guess at the structure, which DFT may not use (12 atoms): 15 s on 4 vCPUs (AMD EPYC).", "r²SCAN single point, 9 runs (12 atoms): from 12 s (144 k-points, light settings) to 32 s (144 k-points, spin-polarised, light settings) on 4 vCPUs (AMD EPYC), summing to 3.2 min.", "r²SCAN single point, 2 runs: 13 s (12 atoms, 432 k-points) and 21 s (24 atoms, 72 k-points, spin-polarised, light settings) on 16 vCPUs (AMD EPYC).", "r²SCAN relaxation, 2 runs (12 atoms): 13 s (200 k-points, 5 steps) and 15 s (432 k-points, 4 steps) on 16 vCPUs (AMD EPYC).", "r²SCAN single point with band energies (12 atoms, 192 k-points, bands at 175 k-points): 18 s on 16 vCPUs (AMD EPYC).", "Together these used 35 vCPU-minutes."]}}